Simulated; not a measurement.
{"formula": "C3H5CuIN3S", "space_group": "P2_1/c", "property": "relaxed structure and formation energy", "method": {"name": "r²SCAN+rVV10", "program": "dft", "known_error": "On molecular and organic crystals with hydrogen in our tests, none with a Hubbard U, it put 14 formation energies 0.1 eV per atom below their measured enthalpies, and made volumes 5% too small, on average. Its competing phases and elements may have used any of our builds. Put on one zero, their energies agreed within 0.13 meV per atom in nine of ten, but about one magnetic run in fifty ended in another state."}, "notes": ["DFT took every step of the relaxation. No distortion of lower symmetry was looked for, except any that an order of spins or orbitals brings, so the crystal may be unstable against one.", "The values with spin–orbit coupling rest on a further run, with no atom moved. All the others leave it out.", "The hull is built from a list of measured and predicted phases of these elements, in the same method. Most of those were relaxed by a learned potential and then loosely by DFT, which in a few left the potential's cell as it was.", "In our tests the cohesive energies of 22 transition metals missed by 0.4 eV per atom on average, and a compound carries its elements' errors in proportion.", "The formation energy leaves out zero-point energy, which matters with so much hydrogen, and in our tests those of compounds rich in N–H bonds lay 0.06 to 0.19 eV per atom below their measured enthalpies.", "An organic compound can lie far above the hull and still keep, since its bonds change only over high barriers.", "The groups are judged by their atoms' distances, and leave out bonds to metals.", "A label such as C1 counts that element's sites, in the structure's order.", "The formation energy is relative to fcc Cu, graphite, N₂ molecules, H₂ molecules, orthorhombic S₈ and solid I₂.", "r²SCAN binds monovalent Cu in halides too weakly against divalent Cu and the metal, by 0.3 to 0.5 eV for each Cu atom in our tests against measurement. So it makes the real CuCl, CuBr and CuI unstable, and halides with less Cu too stable.", "r²SCAN+rVV10 puts Cu's and Ag's filled d levels too high, so such a compound's gap is typically 0.6 to 1.1 eV too narrow, and can close."], "structure": {"cell": {"a": 5.662, "b": 13.086, "c": 10.913, "beta": 114.9}, "sites": [["Cu", "4e", 0.2288, 0.0009, 0.4871], ["C", "4e", 0.2505, 0.7212, 0.2349], ["C", "4e", 0.3739, 0.1155, 0.254], ["C", "4e", 0.4099, 0.133, 0.0628], ["N", "4e", 0.1868, 0.0647, 0.1528], ["N", "4e", 0.2075, 0.0744, 0.0335], ["N", "4e", 0.4826, 0.6603, 0.3047], ["H", "4e", 0.0497, 0.0168, 0.1581], ["H", "4e", 0.1689, 0.7403, 0.3061], ["H", "4e", 0.1101, 0.6774, 0.1506], ["H", "4e", 0.3005, 0.7083, 0.6978], ["H", "4e", 0.4832, 0.1583, 0.9914], ["S", "4e", 0.4367, 0.1242, 0.4203], ["I", "4e", 0.179, 0.0893, 0.6921]], "relaxed_in": "r²SCAN+rVV10", "before_relaxation": {"source": "a measured one from the Crystallography Open Database", "space_group": "P2_1/c", "cell": {"a": 5.871, "b": 13.107, "c": 11.024, "beta": 115.13}, "sites": [["Cu", "4e", 0.2309, 0.0012, 0.4858], ["C", "4e", 0.2682, 0.723, 0.2421], ["C", "4e", 0.3748, 0.1147, 0.2518], ["C", "4e", 0.4013, 0.131, 0.0606], ["N", "4e", 0.1972, 0.0623, 0.1546], ["N", "4e", 0.2081, 0.0716, 0.0343], ["N", "4e", 0.4922, 0.6593, 0.3081], ["H", "4e", 0.0862, 0.0261, 0.1664], ["H", "4e", 0.1273, 0.6909, 0.2491], ["H", "4e", 0.2333, 0.7311, 0.1493], ["H", "4e", 0.297, 0.7114, 0.7846], ["H", "4e", 0.4592, 0.1514, 0.9979], ["S", "4e", 0.4333, 0.1263, 0.4168], ["I", "4e", 0.1696, 0.0887, 0.6877]]}}, "values": {"formation_energy_eV_per_atom": -0.086, "energy_above_hull_meV_per_atom": 214, "cohesive_energy_eV_per_atom": 4.22, "band_gap_eV": 2.61, "gap_is_direct": false, "least_direct_gap_eV": 2.63, "density_g_per_cm3": 2.77, "volume_Å3_per_atom": 13.1, "magnetic_order": "none", "formation_energy_with_spin_orbit_eV_per_atom": -0.084, "band_gap_with_spin_orbit_eV": 2.56, "least_direct_gap_with_spin_orbit_eV": 2.59, "covalent_groups_of_non_metals_per_formula_unit": {"C3H5N3S": 1}, "dimensions_of_bonding": 1, "is_polar": false, "nearest_neighbours_Å": {"N–H": 1.02, "C–H": 1.08, "C–N": 1.3, "C–S": 1.7, "Cu–S": 2.29, "Cu–I": 2.6}, "neighbours": {"Cu": "2 S at 2.29 and 2.38 Å, 2 I at 2.60 and 2.64 Å and 1 Cu at 2.72 Å [CuS₂I₂ tetrahedron, angles 101 to 120°]", "C1": "3 H at 1.09 Å and 1 N at 1.45 Å", "C2": "2 N at 1.34 and 1.36 Å (104° apart) and 1 S at 1.70 Å", "C3": "1 H at 1.08 Å and 2 N at 1.30 and 1.36 Å (N–C–N 112°)", "N1": "1 H at 1.02 Å, 1 C at 1.34 Å and 1 N at 1.36 Å (C–N–N 113°)", "N2": "1 C at 1.30 Å and 1 N at 1.36 Å (C–N–N 104°)", "N3": "3 C (2 at 1.36 and 1 at 1.45 Å)", "H1": "1 N at 1.02 Å, facing 1 N at 2.31 Å (N–H···N 118°)", "H2, H3, H4 and H5": "1 C at 1.08 to 1.09 Å", "S": "1 C at 1.70 Å and 2 Cu at 2.29 and 2.38 Å", "I": "2 Cu at 2.60 and 2.64 Å (63° apart)"}, "lowest_mixture_of_other_formulas": [{"formula": "NH4I", "space_group": "P4/nmm", "share_of_atoms": 0.429, "formation_energy_eV_per_atom": -0.499, "structure_is_from": "the Materials Project"}, {"formula": "C3H6N6", "space_group": "P2_1/c", "share_of_atoms": 0.179, "formation_energy_eV_per_atom": -0.23}, {"formula": "C", "share_of_atoms": 0.179}, {"formula": "CuS", "space_group": "R-3m", "share_of_atoms": 0.143, "formation_energy_eV_per_atom": -0.291, "structure_is_from": "our own calculations"}, {"formula": "N2", "space_group": "P4_2/mnm", "share_of_atoms": 0.071, "formation_energy_eV_per_atom": -0.047, "structure_is_from": "the Materials Project"}], "energy_above_that_mixture_meV_per_atom": 214}, "measured": ["The calculation began from the structure of COD 4500143 (Wang et al., Crystal Growth & Design, 2010, doi:10.1021/cg101018b).", "Measured: volume 13.71 Å³/atom (293 K, diffraction)."], "notes_on_the_results": {"notes": ["Through its 2 S and 2 I, Cu shares edges with 2 Cu. That count leaves out C and N.", "The strongest bonds, judged by their lengths, form chains, and the shortest contact between those is N–H at 2.31 Å. Between atoms other than H it is N–N at 2.90 Å.", "The CuS in the mixture lies 8 meV per atom below a measured form, which is in space group P6_3/mmc (COD 9009723).", "No moments survive from a start with parallel spins.", "The band gap is indirect, from Γ to a point near k = (0.31, 0, −0.24). The least direct gap lies at a point near k = (0.38, 0, −0.31). Here k is in the reciprocal axes of the conventional cell."]}, "run_times": {"relaxation_and_ground_state": ["The learned potential PET-MAD, first guess at the structure, which DFT may not use (56 atoms): 25 s on 4 vCPUs (AMD EPYC).", "r²SCAN+rVV10 single point, 3 runs (56 atoms): from 9 s (8 k-points) to 20 s (16 k-points, spin-polarised) on 16 vCPUs (AMD EPYC), summing to 45 s.", "r²SCAN+rVV10 relaxation, 6 runs (56 atoms): from 24 s (8 k-points, 7 steps) to 69 s (20 k-points, 18 steps) on 16 vCPUs (AMD EPYC), summing to 3.7 min.", "r²SCAN+rVV10 single point with band energies, 4 runs (56 atoms, 20 k-points): from 8 s (bands at 5 k-points) to 39 s (bands at 57 k-points) on 16 vCPUs (AMD EPYC), summing to 84 s.", "r²SCAN+rVV10+SOC single point with band energies (56 atoms, 8 k-points, bands at 12 k-points): 33 s on 16 vCPUs (AMD EPYC).", "Together these used 1.7 vCPU-hours."]}}